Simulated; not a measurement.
{"formula": "CaGe3Se4", "space_group": "Pm", "property": "band gap", "method": {"name": "HSE06, without phonons or spin–orbit coupling, but for the values that name the coupling", "program": "dft", "known_error": "In our tests on 27 semiconductors to which it gave under 1 eV, HSE06 missed the measured gap by 0.2 eV on average."}, "notes": ["HSE06's band edges were sought on its k-mesh, at points where the ground state's bands lie at or near their edges, and where its own levels pointed to a narrower gap. So a place that symmetry doesn't fix is usually taken from those bands, and is only rough.", "Coordinates of k are in the reciprocal axes of the conventional cell."], "values": {"band_gap_eV": 0.98, "gap_type": "indirect", "valence_top_at": "zone-boundary point k = (0.5, 0, 0)", "conduction_bottom_at": "near k = (0.43, 0, −0.5)", "least_direct_gap_eV": 1.01, "least_direct_gap_at": "zone-boundary point k = (0.5, 0, 0)", "band_gap_with_spin_orbit_eV": 0.96}, "structure": {"cell": {"a": 4.253, "b": 3.983, "c": 11.694, "beta": 91.4}, "sites": [["Ca", "1a", 0, 0, 0], ["Ge", "1a", 0.0261, 0, 0.5026], ["Ge", "1b", 0.48, 0.5, 0.2362], ["Ge", "1b", 0.5051, 0.5, 0.734], ["Se", "1a", 0.083, 0, 0.2521], ["Se", "1a", 0.91, 0, 0.7411], ["Se", "1b", 0.4238, 0.5, 0.5156], ["Se", "1b", 0.4975, 0.5, 0.0136]], "relaxed_in": "r²SCAN", "starting_structure": "a calculated one, made by putting other elements into a structure from the Materials Project or the Crystallography Open Database and relaxing it with the learned potential PET-OMat"}, "ground_state": {"method": "r²SCAN", "program": "dft", "energy_above_hull_meV_per_atom": 72, "band_gap_eV": 0.79, "magnetic_order": "none"}, "notes_on_the_results": {"notes": ["At their nearest, the two edges' k-points lie 0.29 Å⁻¹ apart.", "The gap with spin–orbit coupling is HSE06's, less the 0.02 eV that the coupling takes from the gap in r²SCAN on this structure."]}, "run_times": {"this_property": ["HSE06 single point with band energies (8 atoms, 105 k-points, bands at 6 k-points): 34 s on 16 vCPUs (AMD EPYC).", "r²SCAN+SOC single point with band energies (8 atoms, 50 k-points, with a search for the band edges over many further k-points): 40 s on 16 vCPUs (AMD EPYC).", "Together these used 20 vCPU-minutes.", "Of these, the runs added for a study of the band edges with spin–orbit coupling (methods run: r²SCAN+SOC) used 11 vCPU-minutes.", "A calculation may also rest on runs that weren't added for it."]}}